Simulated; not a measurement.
{"formula": "Bi4NiS7", "space_group": "C2/m", "property": "band gap", "method": {"name": "HSE06, without phonons or spin–orbit coupling", "program": "dft", "known_error": "In our tests on 44 magnetic insulators of 3d metals, HSE06 missed the measured gap, mostly an edge of absorption, by 0.7 eV on average, and was usually too wide."}, "notes": ["Whether the gap is direct is judged in the zone of the magnetic cell, which is twice as large as the crystal's primitive cell and folds its bands.", "HSE06 can open a false gap in a magnetic chalcogenide, pnictide or intermetallic compound of V, Cr, Fe, Co or Ni that is really a metal, or make a real gap far too wide: in one of our tests three times the measured one.", "HSE06 with spin–orbit coupling isn't set up here for magnets.", "Spin–orbit coupling, which is left out, may change this gap.", "The remaining notes are on the crystal's structure and ground state.", "r²SCAN can choose the wrong magnetic order, or give one to a crystal that really has none."], "values": {"band_gap_eV": 1.76, "gap_type": "indirect", "least_direct_gap_eV": 1.81, "band_gap_with_spin_orbit_eV": null}, "structure": {"cell": {"a": 12.629, "b": 3.948, "c": 11.958, "beta": 104.12}, "sites": [["Bi", "4i", 0.12, 0, 0.4208], ["Bi", "4i", 0.3201, 0, 0.1583], ["Ni", "2a", 0, 0, 0], ["S", "2d", 0, 0.5, 0.5], ["S", "4i", 0.0289, 0, 0.8138], ["S", "4i", 0.2503, 0, 0.6388], ["S", "4i", 0.3594, 0, 0.9538]], "relaxed_in": "r²SCAN", "starting_structure": "a guess, made by putting other elements into another crystal's structure, and relaxing or resizing it with learned potentials"}, "ground_state": {"method": "r²SCAN", "program": "dft", "energy_above_hull_meV_per_atom": 28, "band_gap_eV": 1.07, "band_gap_with_spin_orbit_eV": 0.58, "magnetic_order": "antiferromagnetic"}, "run_times": {"this_property": ["HSE06 single point with band energies (24 atoms, 18 k-points, bands at 12 k-points, spin-polarised): 59 s on 32 vCPUs (AMD EPYC)."]}}